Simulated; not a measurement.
{"formula": "Cu3OF5", "space_group": "Pc", "property": "magnetic ground state among collinear orders", "method": {"name": "r²SCAN", "program": "dft", "known_error": "On insulators without a U in our tests, it told rightly whether a magnet has a net moment or is an antiferromagnet in 124 of 135, missed measured ordered moments by 0.4 μB on average, and gave an order to 9 of 22 that really have none. Its competing phases and elements may have used any of our builds. Put on one zero, their energies agreed within 0.13 meV per atom in nine of ten, but about one magnetic run in fifty ended in another state."}, "notes": ["The moments are spins alone, and a site's is that within a sphere whose radius is about 0.4 of its atom's shortest bond.", "A label such as Cu1 counts that element's sites, in the structure's order."], "caution": "Some of these results are doubtful; see the notes after them.", "structure": {"cell": {"a": 4.504, "b": 4.574, "c": 10.171, "beta": 111.66}, "sites": [["Cu", "2a", 0, 0.2186, 0], ["Cu", "2a", 0.3042, 0.2524, 0.3407], ["Cu", "2a", 0.6224, 0.2498, 0.657], ["O", "2a", 0.2662, 0.0883, 0.4983], ["F", "2a", 0.0146, 0.4202, 0.834], ["F", "2a", 0.3692, 0.4391, 0.1835], ["F", "2a", 0.5725, 0.0525, 0.8144], ["F", "2a", 0.7179, 0.4751, 0.5161], ["F", "2a", 0.9189, 0.0408, 0.155]], "relaxed_in": "r²SCAN", "starting_structure": "a calculated one from the Materials Project"}, "values": {"magnetic_order": "antiferromagnetic", "kind_of_order_is_decided_in_this_method": true, "net_moment_μB_per_formula_unit": 0.0, "site_moments_μB": {"Cu1": [0.58, -0.58], "Cu2": [0.65, -0.65], "Cu3": [0.98, -0.98], "O": [0.28, -0.28], "F2": [0.04, -0.04], "F3": [0.04, -0.04], "F4": [0.04, -0.04], "F5": [0.04, -0.04]}, "list_of_orders": [{"order": "the ground state's order (spins opposed in none of the Cu2–Cu3 pairs at 3.00 Å, none of the Cu1–Cu2 pairs at 3.23 Å, all at 3.28 Å, all of the Cu1–Cu3 pairs at 3.47 Å, all of the Cu2–Cu3 pairs at 3.57 Å and all of the Cu1–Cu3 pairs at 3.65 Å)", "energy_meV_per_magnetic_atom": -64}, {"order": "spins opposed in all of the Cu2–Cu3 pairs at 3.00 Å, none of the Cu1–Cu2 pairs at 3.23 Å, none at 3.28 Å, all of the Cu1–Cu3 pairs at 3.47 Å, all of the Cu2–Cu3 pairs at 3.57 Å and all of the Cu1–Cu3 pairs at 3.65 Å", "energy_meV_per_magnetic_atom": -49}, {"order": "spins opposed in none of the Cu2–Cu3 pairs at 3.00 Å, all of the Cu1–Cu2 pairs at 3.23 Å, all at 3.28 Å, all of the Cu1–Cu3 pairs at 3.47 Å, none of the Cu2–Cu3 pairs at 3.57 Å and all of the Cu1–Cu3 pairs at 3.65 Å", "energy_meV_per_magnetic_atom": -43}, {"order": "parallel spins", "energy_meV_per_magnetic_atom": 0}]}, "ground_state": {"method": "r²SCAN", "program": "dft", "energy_above_hull_meV_per_atom": 73}, "notes_on_the_results": {"notes": ["By their coarse meshes of k-points, the list's energies can be several meV off.", "Spins are parallel out to 3.23 Å, and opposed in all of the Cu1–Cu2 pairs at 3.28 Å and in all of the Cu1–Cu3 pairs at 3.42 Å. The spins form alternating (1 0 −1) layers, 2.2 Å apart. The pairs that F bridges at over 140° are Cu–F–Cu at 3.65 Å (141°), all opposed.", "This is the lowest state found from 29 collinear starts. The list's distances and energies, per Cu, are from rougher runs with fewer k-points, on one structure close to the final one. With the two compared states relaxed and with the full k-points, this state lies 17.2 meV per Cu below parallel spins. The list leaves out further states, from −28 up. In the list, the state at 0 is a metal.", "Without a U, the gap in r²SCAN of a compound with moments on an open d shell can be several times too narrow."]}}